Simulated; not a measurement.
{"series": "Guests put into the same voids of amorphous W₃₆Si₁₄N₅₀, in which only the guest changes", "guest": "Pt", "host": "amorphous W₃₆Si₁₄N₅₀", "what": "One extra Pt atom, put in turn into each cell's roomiest void and the roomiest that lies 4.5 Å or more from that, and the lowest way that was found out of the place in which it comes to rest. That can be the site of a host atom, which it has pushed away. These are single hops, often uphill or with neighbours moving too, and not a path across the film.", "method": "Plane-wave PAW DFT in our DFT code, in neutral cells at the host's own lattice, with a Gaussian smearing of 0.1 eV and no vibrational terms. r²SCAN relaxed the atoms to about 0.025 eV/Å, and ran climbing-image elastic bands to 0.06, at the one k-point (¼, ¼, ¼) and without the program's default test that a top has only one unstable direction. Its energies are single points with a search for lower electronic states, on a shifted 2×2×2 mesh, with a smooth cutoff centred on 570 eV, and are extrapolated to no smearing. PBEsol and RPBE have the same structures, scaled to the host's volume in that functional, with no relaxation or search of their own, so a very low barrier can come out negative. They start from r²SCAN's state, or for a foreign guest from V to Ni afresh, with a moment on it.", "search": "The learned potential PET-MAD-S 1.6 let the guest fall, up to six times, to any lower state that it found within 2 Å or behind a barrier under 0.3 eV. It then pulled it in up to 16 directions until it rested in a well 2 Å or more away, and relaxed up to six of those paths. r²SCAN ran up to four of the lowest. From r²SCAN's start, another learned potential then made bands to up to 32 points around the guest, and r²SCAN ran up to three of the lowest. Where r²SCAN met a lower start, both searches proposed again from there, for up to six rounds in all. r²SCAN's lowest band from the last start that moves the guest 1.8 Å or more is given, with any that ends in a well preferred.", "definitions": "The solution energy is the cell's with the guest, less the host's and that of an atom of the guest's element. Where the host relaxed to a lower state once the guest was taken out, that state is the reference (host_settled_by_eV). The barrier is the path's top over its start, and the top over the element is the sum of those two. Any settling of the glass along the path counts in its top and end. An element's reference is its crystal, relaxed in each functional: face-centred cubic Pt. A rate is (kT/h) exp(−barrier/kT), with that prefactor assumed, for a guest that is already at the start. It ignores the hop back, and so is no rate of diffusion. Neighbours lie within 0.45 Å of the sum of the two covalent radii. Charges and volumes are Bader's, and are null where the program warned of unstable basins at or beside the guest, and for Be, whose charges proved erratic. Moments are Hirshfeld's, and in a host that is otherwise no magnet a small one on the cell alone may be an artefact. atoms_near lists those within 3.6 Å of the guest, by their x, y and z from it in Å. band is at the one k-point, and gives each image's distance of the guest from its start in Å, and its energy in eV. Of the other bands, an unfinished one was usually stopped as too high, so its top is no saddle, and one to no well ends under 0.05 eV below its top. band's_warnings are the program's own codes. estimated_change_at_a_relaxed_volume_eV comes from the pressures and the bulk modulus, and isn't included in any value.", "lab_check": "This missed its check. It rests on three loose measurements of Cu's activation energy, with a mark of 25% on average. The last probably includes the energy of solution, and our mean top over the element is 58% under it. We found no value that we could use for amorphous Ta–N, Ta–Si–N, Ti–Si–N, W–N or a carbide. In 32 scored cases in metallic glasses the same barrier was on average 53% off, and too low in all. So these single hops' barriers and rates shouldn't be taken for those of long-range diffusion. No solution energy was checked.", "known_errors": "Sites differ, so in nitrides and carbides a case's mean solution energy has a standard error of about 0.24 eV (34% of its typical size), and its mean barrier one of 0.23 eV (18%). In other hosts those are 0.16 eV (26%) and 0.18 eV (16%). A missed path leaves a barrier too high, and a missed site leaves a solution energy too high and usually its barrier too low. A settling of the glass that no run exposed counts as binding, and leaves a solution energy too low. The later rounds of the search lowered the first round's top by over 0.1 eV in 161 of 791 voids. In 5% of hops the motion across the top is chiefly the host's, so the barrier of the guest's own step may differ. In 15 cases, a search twice as hard from another seed moved 90 solution energies by a mean of 0.24 eV (31% of their mean size): 22 down and 14 up by over 0.1 eV, and at worst by 2.0. It moved 88 barriers by a mean of 0.29 eV (22% of their mean size): 22 down and 24 up by over 0.1 eV, and at worst by 2.5. It moved those 15 cases' mean barriers by a mean of 0.16 eV (12% of their mean size). Going from the one k-point to the mesh moved 1309 barriers of voids and vacancies by a mean of 0.05 eV (5% of their mean size), and a 3×3×3 mesh then moved 16 voids' barriers by a mean of 0.02 eV (1% of their mean size). VASP's r²SCAN, on the same structures, differed from 23 barriers by a mean of 0.005 eV (0.5% of their mean size). The test of a top's order left 13 voids' barriers unchanged, 12 of them in metallic glasses. Three more, in trial cells of nitrides, gave no comparison, as the repeat found a lower start. No larger cell was tried.", "the_host": {"cells": "3 periodic cells with no surface, chosen from four or five for a low energy and no strong Bragg peak, though so small a cell can be partly ordered or demixed. Learned potentials quenched them from the melt (NEP89, under 1 GPa, at about 100 K/ps; PET-MAD-S 1.6 at about 200 K/ps), with springs to keep hot anions from pairing. The learned PET-MAD-S 1.6 annealed each briefly and kept whichever of 410 or more local disturbances, swaps of unlike atoms among them, lowered it, and r²SCAN relaxed it to about zero stress. Such a glass can still settle further, and a deposited film can be more porous, less pure or crystalline.", "atoms_in_a_cell": {"N": 56, "Si": 16, "W": 40}, "in_r²SCAN_without_spin": {"density_g_cm3": 10.64, "one_cell's_rough_bulk_modulus_GPa": 210, "states_at_the_Fermi_level_per_eV_and_atom": 0.23}}, "over_the_voids": {"solution_energy_eV": {"count": 6, "mean": {"r²SCAN": 0.52, "PBEsol": 0.43, "RPBE": 0.71}, "r²SCAN's_range": [-0.62, 2.0], "r²SCAN's_standard_error": 0.41, "methods'_agreement_beyond_0.05_eV": {"on_each_member's_sign": {"agree": 6, "disagree": 0}, "on_each_pair's_order": {"agree": 14, "disagree": 1}}}, "barrier_eV": {"count": 6, "mean": {"r²SCAN": 1.26, "PBEsol": 1.2, "RPBE": 1.11}, "r²SCAN's_range": [0.57, 2.36], "r²SCAN's_standard_error": 0.28, "methods'_agreement_beyond_0.05_eV": {"on_each_member's_sign": {"agree": 6, "disagree": 0}, "on_each_pair's_order": {"agree": 12, "disagree": 1, "too_close_to_tell": 2}}}, "top_over_the_element_eV": {"count": 6, "mean": {"r²SCAN": 1.78, "PBEsol": 1.63, "RPBE": 1.81}, "r²SCAN's_range": [1.12, 2.82], "r²SCAN's_standard_error": 0.23, "methods'_agreement_beyond_0.05_eV": {"on_each_member's_sign": {"agree": 6, "disagree": 0}, "on_each_pair's_order": {"agree": 12, "disagree": 2, "too_close_to_tell": 1}}}}, "voids": [{"cell": 1, "solution_energy_eV": {"r²SCAN": 0.85, "PBEsol": 0.55, "RPBE": 1.0}, "barrier_eV": {"r²SCAN": 0.68, "PBEsol": 0.69, "RPBE": 0.47}, "top_over_the_element_eV": {"r²SCAN": 1.52, "PBEsol": 1.24, "RPBE": 1.48}, "end_over_start_eV": {"r²SCAN": 0.45, "PBEsol": 0.52, "RPBE": 0.21}, "log10_of_the_hop's_rate_per_s": {"100 °C": {"r²SCAN": 3.8, "PBEsol": 3.5, "RPBE": 6.5, "spread": 3.0}, "400 °C": {"r²SCAN": 8.1, "PBEsol": 8.0, "RPBE": 9.6, "spread": 1.6}}, "in_r²SCAN": {"start's_distance_from_the_void_Å": 2.9, "at_the_start": {"neighbours": {"N": {"count": 2, "shortest_Å": 2.08, "mean_Å": 2.09}, "Si": {"count": 1, "shortest_Å": 2.62, "mean_Å": 2.62}, "W": {"count": 5, "shortest_Å": 2.57, "mean_Å": 2.92}}, "charge_e": -0.15, "volume_Å³": 19.3, "moment_μB": 0.0, "atoms_near": "N 1.29 -1.63 0.05; N -0.81 1.65 1.00; W -2.36 0.08 1.02; Si 2.19 -0.65 1.27; N 1.73 0.98 -1.80; W -1.50 -1.72 -1.57; N 2.57 0.97 0.84; W -0.37 0.75 2.89; W 2.07 -1.19 -1.91; N -1.46 -0.04 -2.70; N -2.73 -1.49 -0.11; Si 2.36 1.96 -0.52; N 1.46 -0.11 2.80; W -0.21 1.67 -2.70; Si 0.43 2.89 1.43; N -3.05 1.23 -0.68; Si 0.77 -3.26 -0.49; N 1.25 3.26 -0.06; N -1.98 -0.59 2.91"}, "host_atoms_displaced_over_1_Å_at_the_start": {}, "rise_in_the_cell's_pressure_on_insertion_GPa": 0.78, "estimated_change_at_a_relaxed_volume_eV": {"solution_energy": -0.01, "barrier": -0.06}, "at_the_top": {"neighbours": {"N": {"count": 2, "shortest_Å": 2.2, "mean_Å": 2.24}, "Si": {"count": 2, "shortest_Å": 2.83, "mean_Å": 2.87}, "W": {"count": 5, "shortest_Å": 2.61, "mean_Å": 2.85}}, "charge_e": -0.41, "volume_Å³": 19.7, "moment_μB": 0.0, "cell's_moment_μB": 0.3, "atoms_near": "N 1.26 1.46 -1.06; N 1.04 -1.74 1.05; W 1.80 -1.57 -1.04; W -1.98 -1.64 -0.66; W -0.69 1.79 -1.86; N -1.98 0.03 -1.83; Si 1.79 -0.55 2.12; N -1.18 1.69 1.98; N 2.13 1.08 1.67; Si 1.94 2.14 0.37; W -0.48 -0.74 -2.98; W -2.65 0.21 1.82; Si 0.34 -3.23 0.54; N -3.15 -1.37 0.81; W 1.61 0.90 -3.03; N 1.58 -1.25 -2.94"}, "moving_most_across_the_top": "the guest", "at_the_end": {"neighbours": {"N": {"count": 2, "shortest_Å": 2.14, "mean_Å": 2.23}, "Si": {"count": 1, "shortest_Å": 2.71, "mean_Å": 2.71}, "W": {"count": 5, "shortest_Å": 2.6, "mean_Å": 2.73}}, "charge_e": -0.47, "volume_Å³": 19.7, "moment_μB": 0.0}, "jump_Å": 1.92, "neighbours_left_behind": 4, "other_atoms_that_moved_over_1_Å": ["W 1.4"], "band": [[0.0, 0.0], [0.2, 0.06], [0.5, 0.02], [0.6, 0.14], [0.8, 0.45], [1.0, 0.74], [1.2, 0.7], [1.6, 0.71], [1.7, 0.69], [1.8, 0.6], [1.9, 0.5]], "other_bands'_tops_eV": ["1.38", "1.41", "1.16 (unfinished)", "1.23 (unfinished)", "1.38 (unfinished)"], "moved_with_spin": false, "rise_in_the_cell's_pressure_from_start_to_top_GPa": 1.17}}, {"cell": 1, "solution_energy_eV": {"r²SCAN": 1.21, "PBEsol": 1.13, "RPBE": 1.21}, "barrier_eV": {"r²SCAN": 0.57, "PBEsol": 0.47, "RPBE": 0.53}, "top_over_the_element_eV": {"r²SCAN": 1.78, "PBEsol": 1.6, "RPBE": 1.74}, "end_over_start_eV": {"r²SCAN": -0.51, "PBEsol": -0.34, "RPBE": -0.12}, "log10_of_the_hop's_rate_per_s": {"100 °C": {"r²SCAN": 5.2, "PBEsol": 6.6, "RPBE": 5.8, "spread": 1.4}, "400 °C": {"r²SCAN": 8.9, "PBEsol": 9.6, "RPBE": 9.2, "spread": 0.7}}, "in_r²SCAN": {"start's_distance_from_the_void_Å": 2.3, "at_the_start": {"neighbours": {"N": {"count": 1, "shortest_Å": 2.41, "mean_Å": 2.41}, "Si": {"count": 1, "shortest_Å": 2.23, "mean_Å": 2.23}, "W": {"count": 5, "shortest_Å": 2.48, "mean_Å": 2.81}}, "charge_e": -1.07, "volume_Å³": 22.4, "moment_μB": 0.0, "cell's_moment_μB": 0.3, "atoms_near": "Si -0.10 -1.89 -1.18; N 0.29 1.39 1.96; W -0.69 -0.79 2.25; W 0.67 2.58 0.44; N -0.38 2.51 -1.15; N -1.97 0.35 -1.98; W 2.32 0.71 1.58; W 1.80 -2.10 0.87; N 1.36 -0.96 2.40; N 2.94 -0.67 0.02; W -2.87 -1.14 -0.06; N 0.21 -1.26 -2.83; N -2.65 -0.03 1.75; N -1.56 -2.68 -0.91; Si -2.02 2.08 -1.62; Si -0.92 -0.04 -3.28; N 1.39 -2.89 -1.27; W -1.12 -3.06 1.16; N 2.57 2.46 0.10"}, "host_atoms_displaced_over_1_Å_at_the_start": {}, "rise_in_the_cell's_pressure_on_insertion_GPa": 2.62, "estimated_change_at_a_relaxed_volume_eV": {"solution_energy": -0.13, "barrier": 0.01}, "at_the_top": {"neighbours": {"N": {"count": 1, "shortest_Å": 2.46, "mean_Å": 2.46}, "Si": {"count": 2, "shortest_Å": 2.23, "mean_Å": 2.56}, "W": {"count": 5, "shortest_Å": 2.55, "mean_Å": 2.84}}, "charge_e": -1.21, "volume_Å³": 23.0, "moment_μB": 0.0, "atoms_near": "Si -0.11 -1.97 -1.04; N 0.25 1.35 2.04; W -0.69 -0.81 2.31; W 0.61 2.57 0.51; N -2.05 0.40 -1.82; W 2.25 0.68 1.60; Si -0.65 0.13 -2.80; N -0.59 2.72 -0.96; W 1.81 -2.14 0.99; N 1.34 -0.98 2.50; N 2.92 -0.74 0.09; N 0.13 -1.41 -2.74; W -2.90 -1.18 0.07; N -2.65 -0.06 1.86; N -1.59 -2.73 -0.79; Si -2.13 2.13 -1.48; N 1.38 -2.94 -1.15; N 2.51 2.44 0.18; W -1.14 -3.10 1.27"}, "moving_most_across_the_top": "Si, 2.9 Å from the guest", "at_the_end": {"neighbours": {"N": {"count": 2, "shortest_Å": 2.25, "mean_Å": 2.28}, "Si": {"count": 2, "shortest_Å": 2.29, "mean_Å": 2.31}, "W": {"count": 1, "shortest_Å": 2.53, "mean_Å": 2.53}}, "charge_e": -1.14, "volume_Å³": 23.9, "moment_μB": 0.0}, "jump_Å": 2.69, "neighbours_left_behind": 6, "other_atoms_that_moved_over_1_Å": ["N 1.6"], "band": [[0.0, 0.0], [0.1, 0.57], [0.6, 0.44], [1.5, -0.08], [1.9, 0.27], [2.6, 0.06], [2.7, -0.49]], "other_bands'_tops_eV": ["0.59", "2.04 (unfinished)"], "proposed_paths_that_gave_no_band": 1, "moved_with_spin": false, "rise_in_the_cell's_pressure_from_start_to_top_GPa": -0.13}}, {"cell": 2, "solution_energy_eV": {"r²SCAN": -0.62, "PBEsol": -0.47, "RPBE": -0.17}, "barrier_eV": {"r²SCAN": 2.36, "PBEsol": 2.1, "RPBE": 2.12}, "top_over_the_element_eV": {"r²SCAN": 1.74, "PBEsol": 1.63, "RPBE": 1.95}, "end_over_start_eV": {"r²SCAN": 1.61, "PBEsol": 1.09, "RPBE": 1.23}, "log10_of_the_hop's_rate_per_s": {"100 °C": {"r²SCAN": -18.9, "PBEsol": -15.5, "RPBE": -15.7, "spread": 3.4}, "400 °C": {"r²SCAN": -4.5, "PBEsol": -2.6, "RPBE": -2.7, "spread": 1.9}}, "in_r²SCAN": {"start's_distance_from_the_void_Å": 1.2, "at_the_start": {"neighbours": {"N": {"count": 1, "shortest_Å": 2.14, "mean_Å": 2.14}, "W": {"count": 4, "shortest_Å": 2.65, "mean_Å": 2.7}}, "charge_e": -0.51, "volume_Å³": 22.1, "moment_μB": 0.0, "atoms_near": "N -0.82 1.81 -0.78; W 2.24 -1.05 0.94; W 2.16 1.59 -0.06; W -0.13 -2.62 0.72; W 0.93 0.46 2.54; N -2.14 -1.69 0.57; N 1.15 -0.62 -2.80; N 0.77 -1.65 2.51; Si -2.52 1.54 -1.03; N 0.01 2.25 2.28; N 0.16 -2.98 -1.26; N -2.99 1.18 0.64; Si 0.01 2.68 -2.03; N 3.38 -0.01 -0.21; W -1.88 -2.60 -1.28; N 1.75 2.41 -1.92; Si -3.35 -0.49 1.10; W -0.29 3.53 0.61"}, "host_atoms_displaced_over_1_Å_at_the_start": {}, "rise_in_the_cell's_pressure_on_insertion_GPa": 0.57, "estimated_change_at_a_relaxed_volume_eV": {"solution_energy": 0.0, "barrier": -0.03}, "at_the_top": {"neighbours": {"N": {"count": 2, "shortest_Å": 2.16, "mean_Å": 2.32}, "W": {"count": 5, "shortest_Å": 2.51, "mean_Å": 2.71}}, "charge_e": -0.58, "volume_Å³": 22.4, "moment_μB": 0.0, "cell's_moment_μB": 0.2, "atoms_near": "N -1.62 0.84 -1.15; N -0.93 1.15 2.00; W 1.43 -1.81 0.99; W 2.29 0.50 -1.11; W -0.03 -0.37 2.72; W -1.16 2.51 0.27; W 1.21 2.05 1.70; N 0.96 1.49 -2.34; N 2.71 -1.27 -0.47; Si -0.76 1.71 -2.39; N -0.31 -2.40 2.08; N 2.64 2.00 0.29; Si -3.31 0.51 -1.32"}, "moving_most_across_the_top": "W, 2.6 Å from the guest", "at_the_end": {"neighbours": {"N": {"count": 1, "shortest_Å": 2.2, "mean_Å": 2.2}, "W": {"count": 7, "shortest_Å": 2.58, "mean_Å": 2.81}}, "charge_e": -0.7, "volume_Å³": 20.5, "moment_μB": 0.0}, "jump_Å": 2.64, "neighbours_left_behind": 2, "other_atoms_that_moved_over_1_Å": ["W 2.2", "N 1.0"], "band": [[0.0, 0.0], [0.2, 0.32], [0.8, 1.18], [1.4, 2.32], [1.6, 2.03], [1.7, 2.0], [1.8, 2.26], [2.0, 2.05], [2.2, 2.02], [2.5, 1.81], [2.6, 1.66]], "other_bands'_tops_eV": ["2.57", "2.57", "2.57", "2.58", "2.58 (unfinished)", "3.55 (unfinished)"], "moved_with_spin": false, "rise_in_the_cell's_pressure_from_start_to_top_GPa": 0.94}}, {"cell": 2, "solution_energy_eV": {"r²SCAN": 0.11, "PBEsol": 0.27, "RPBE": 0.09}, "barrier_eV": {"r²SCAN": 1.61, "PBEsol": 1.67, "RPBE": 1.51}, "top_over_the_element_eV": {"r²SCAN": 1.72, "PBEsol": 1.95, "RPBE": 1.6}, "end_over_start_eV": {"r²SCAN": 1.02, "PBEsol": 1.08, "RPBE": 1.17}, "log10_of_the_hop's_rate_per_s": {"100 °C": {"r²SCAN": -8.8, "PBEsol": -9.7, "RPBE": -7.5, "spread": 2.2}, "400 °C": {"r²SCAN": 1.1, "PBEsol": 0.6, "RPBE": 1.9, "spread": 1.3}}, "in_r²SCAN": {"start's_distance_from_the_void_Å": 3.8, "at_the_start": {"neighbours": {"N": {"count": 1, "shortest_Å": 2.14, "mean_Å": 2.14}, "Si": {"count": 1, "shortest_Å": 2.22, "mean_Å": 2.22}, "W": {"count": 7, "shortest_Å": 2.66, "mean_Å": 2.78}}, "charge_e": -1.29, "volume_Å³": 20.1, "moment_μB": 0.0, "atoms_near": "N -1.10 0.62 -1.73; Si -0.82 -1.10 1.75; W 2.36 0.07 1.23; W -0.83 2.36 -0.99; W 2.05 -0.36 -1.76; W -1.02 -1.33 -2.22; W 0.94 2.43 0.99; W 1.35 -2.46 0.54; N 1.17 -2.13 -1.60; W -1.52 1.42 2.06; N -2.99 1.22 0.56; N 1.74 -1.47 2.43; N 1.14 3.05 -0.78; N -1.07 3.16 0.89; N 1.71 1.26 -2.75"}, "host_atoms_displaced_over_1_Å_at_the_start": {"N": 2, "W": 1}, "rise_in_the_cell's_pressure_on_insertion_GPa": 3.12, "estimated_change_at_a_relaxed_volume_eV": {"solution_energy": -0.17, "barrier": -0.17}, "at_the_top": {"neighbours": {"N": {"count": 1, "shortest_Å": 1.99, "mean_Å": 1.99}, "Si": {"count": 1, "shortest_Å": 2.19, "mean_Å": 2.19}, "W": {"count": 5, "shortest_Å": 2.62, "mean_Å": 2.81}}, "charge_e": -1.13, "volume_Å³": 22.5, "moment_μB": 0.0, "atoms_near": "N 0.22 0.69 -1.85; Si 0.46 -1.13 1.82; W 0.32 2.41 -0.98; W 0.03 1.43 2.26; W 0.13 -1.29 -2.35; W -2.10 -0.53 1.66; N -1.95 1.60 1.98; N 2.21 -1.88 -1.52; N 0.09 3.17 0.91; W 2.43 -2.27 0.55; N -1.84 -1.00 -2.72; N -2.28 -2.54 0.91; N -0.91 -3.06 -1.53; W 2.23 2.58 0.97"}, "moving_most_across_the_top": "the guest", "at_the_end": {"neighbours": {"N": {"count": 1, "shortest_Å": 2.19, "mean_Å": 2.19}, "Si": {"count": 2, "shortest_Å": 2.42, "mean_Å": 2.64}, "W": {"count": 4, "shortest_Å": 2.57, "mean_Å": 2.71}}, "charge_e": -0.73, "volume_Å³": 21.1, "moment_μB": 0.0}, "jump_Å": 2.18, "neighbours_left_behind": 4, "other_atoms_that_moved_over_1_Å": ["N 1.6"], "band": [[0.0, 0.0], [0.1, 0.57], [0.1, 0.69], [0.1, 0.32], [0.6, 1.0], [1.2, 1.66], [1.7, 1.47], [2.1, 1.17], [2.2, 1.04]], "other_bands'_tops_eV": ["1.67", "1.80", "2.42 (unfinished)", "2.65 (unfinished)", "1.94 (unfinished)"], "moved_with_spin": false, "rise_in_the_cell's_pressure_from_start_to_top_GPa": 1.18}}, {"cell": 3, "doubts": ["Some of these results are doubtful; see the notes after them."], "solution_energy_eV": {"r²SCAN": -0.42, "PBEsol": -0.64, "RPBE": -0.1}, "barrier_eV": {"r²SCAN": 1.55, "PBEsol": 1.61, "RPBE": 1.44}, "top_over_the_element_eV": {"r²SCAN": 1.12, "PBEsol": 0.97, "RPBE": 1.34}, "end_over_start_eV": {"r²SCAN": 1.17, "PBEsol": 1.23, "RPBE": 1.09}, "log10_of_the_hop's_rate_per_s": {"100 °C": {"r²SCAN": -8.0, "PBEsol": -8.9, "RPBE": -6.5, "spread": 2.4}, "400 °C": {"r²SCAN": 1.6, "PBEsol": 1.1, "RPBE": 2.4, "spread": 1.3}}, "host_settled_by_eV": {"r²SCAN": 0.78}, "in_r²SCAN": {"start's_distance_from_the_void_Å": 1.2, "at_the_start": {"neighbours": {"N": {"count": 2, "shortest_Å": 2.08, "mean_Å": 2.09}, "Si": {"count": 1, "shortest_Å": 2.86, "mean_Å": 2.86}, "W": {"count": 6, "shortest_Å": 2.67, "mean_Å": 3.0}}, "charge_e": -0.06, "volume_Å³": 19.6, "moment_μB": 0.0, "atoms_near": "N -2.05 0.02 0.36; N 2.01 -0.09 -0.60; W -0.55 -2.61 -0.04; W 1.99 -1.80 0.61; W -1.62 1.07 2.05; Si 0.10 -0.65 2.79; Si 2.33 1.61 -0.73; N -1.08 -2.12 -1.82; N -0.40 -2.18 2.04; N 1.42 2.68 0.26; W 1.10 1.94 2.15; W -0.64 3.14 0.54; N -1.75 0.29 -2.80; N -0.71 2.90 -1.63; W -2.40 -1.58 1.82; W -3.36 -0.80 -0.89"}, "host_atoms_displaced_over_1_Å_at_the_start": {}, "rise_in_the_cell's_pressure_on_insertion_GPa": -0.17, "estimated_change_at_a_relaxed_volume_eV": {"solution_energy": 0.0, "barrier": -0.04}, "at_the_top": {"neighbours": {"N": {"count": 2, "shortest_Å": 1.98, "mean_Å": 2.08}, "W": {"count": 5, "shortest_Å": 2.89, "mean_Å": 3.01}}, "charge_e": 0.1, "volume_Å³": 20.7, "moment_μB": 0.0, "atoms_near": "N -1.44 -0.46 1.28; N -0.68 -0.23 -2.04; N 0.28 2.46 -0.91; W 0.26 2.55 1.33; W -2.57 -1.32 -0.07; N -0.04 -2.67 -1.13; W -0.73 0.57 2.87; N 2.95 -0.73 0.14; W -0.18 1.50 -2.68; W 0.43 -3.09 0.67; N 2.27 2.02 1.06; N -1.71 2.16 1.82; Si 3.20 0.98 0.06; N -3.43 0.67 -0.37; W -1.27 -2.11 -2.61; N -1.75 -3.04 0.78"}, "moving_most_across_the_top": "the guest", "at_the_end": {"neighbours": {"N": {"count": 3, "shortest_Å": 2.01, "mean_Å": 2.09}, "W": {"count": 5, "shortest_Å": 2.7, "mean_Å": 2.92}}, "charge_e": 0.15, "volume_Å³": 20.0, "moment_μB": 0.0}, "jump_Å": 1.97, "neighbours_left_behind": 6, "other_atoms_that_moved_over_1_Å": [], "band": [[0.0, 0.0], [0.0, 0.06], [0.3, 0.26], [0.7, 0.96], [1.3, 1.49], [1.7, 1.31], [2.0, 1.17]], "other_bands'_tops_eV": ["1.49", "1.50", "1.55"], "moved_with_spin": false, "rise_in_the_cell's_pressure_from_start_to_top_GPa": 0.99}, "notes_on_the_results": {"doubts": ["The host settled by 0.8 eV around this guest, so its cell is no longer quite the one that other guests met."]}}, {"cell": 3, "doubts": ["Some of these results are doubtful; see the notes after them."], "solution_energy_eV": {"r²SCAN": 2.0, "PBEsol": 1.73, "RPBE": 2.19}, "barrier_eV": {"r²SCAN": 0.82, "PBEsol": 0.66, "RPBE": 0.57}, "top_over_the_element_eV": {"r²SCAN": 2.82, "PBEsol": 2.38, "RPBE": 2.76}, "end_over_start_eV": {"r²SCAN": -0.82, "PBEsol": -0.89, "RPBE": -1.13}, "log10_of_the_hop's_rate_per_s": {"100 °C": {"r²SCAN": 1.8, "PBEsol": 4.0, "RPBE": 5.2, "spread": 3.4}, "400 °C": {"r²SCAN": 7.0, "PBEsol": 8.2, "RPBE": 8.9, "spread": 1.9}}, "host_settled_by_eV": {"r²SCAN": 0.78}, "in_r²SCAN": {"start's_distance_from_the_void_Å": 0.4, "at_the_start": {"neighbours": {"N": {"count": 3, "shortest_Å": 2.16, "mean_Å": 2.29}, "Si": {"count": 3, "shortest_Å": 2.73, "mean_Å": 2.83}, "W": {"count": 3, "shortest_Å": 2.82, "mean_Å": 2.9}}, "charge_e": 0.0, "volume_Å³": 18.5, "moment_μB": 0.0, "atoms_near": "N 1.21 -1.37 1.15; N -1.52 0.78 -1.49; N -0.62 -2.30 -0.50; N -1.17 1.78 1.51; Si -0.38 0.24 -2.69; W 2.03 1.71 -0.94; W 0.85 2.34 1.34; Si -0.08 -2.63 1.07; Si 2.56 -1.39 -0.11; N 0.27 2.87 -0.52; N 2.50 1.24 1.08; W -1.98 2.32 -0.13; N 2.82 -0.17 -1.35; Si 0.54 -2.55 -1.76; N 0.54 -1.22 -2.87; N 0.97 1.32 -2.76; N -0.28 -0.35 3.24; Si 1.29 -0.97 2.91; Si -1.42 0.86 2.93; Si -2.32 -2.54 -0.83; N -3.23 -1.50 0.19"}, "host_atoms_displaced_over_1_Å_at_the_start": {}, "rise_in_the_cell's_pressure_on_insertion_GPa": 0.4, "estimated_change_at_a_relaxed_volume_eV": {"solution_energy": -0.01, "barrier": -0.04}, "at_the_top": {"neighbours": {"N": {"count": 3, "shortest_Å": 2.16, "mean_Å": 2.29}, "Si": {"count": 3, "shortest_Å": 2.81, "mean_Å": 2.84}, "W": {"count": 3, "shortest_Å": 2.63, "mean_Å": 2.83}}, "charge_e": -0.01, "volume_Å³": 19.2, "moment_μB": 0.0, "atoms_near": "N 0.48 1.80 1.08; N -0.11 1.16 -2.04; N 0.83 -2.06 -0.79; N -1.92 -1.66 -0.06; W -0.51 2.53 -0.51; Si -0.88 -2.40 -1.18; Si 0.11 1.07 2.60; W -2.03 0.36 -1.97; Si 1.47 -2.36 0.76; W -1.75 -1.57 1.89; N 0.09 -2.45 1.78; N -1.38 0.24 2.77; N -1.08 -1.44 -2.58; N 2.80 -1.23 0.89; N 1.24 -0.15 2.96; Si 1.07 0.53 -3.11"}, "moving_most_across_the_top": "the guest", "at_the_end": {"neighbours": {"N": {"count": 2, "shortest_Å": 2.2, "mean_Å": 2.26}, "Si": {"count": 2, "shortest_Å": 2.63, "mean_Å": 2.75}, "W": {"count": 5, "shortest_Å": 2.58, "mean_Å": 2.63}}, "charge_e": -0.51, "volume_Å³": 18.2, "moment_μB": 0.0}, "jump_Å": 2.97, "neighbours_left_behind": 8, "other_atoms_that_moved_over_1_Å": [], "band": [[0.0, 0.0], [0.4, 0.06], [0.6, 0.14], [1.0, 0.32], [1.6, 0.72], [2.2, 0.17], [2.8, -0.64], [3.0, -0.98]], "other_bands'_tops_eV": ["0.72", "2.56 (unfinished)", "2.65 (unfinished)", "2.83 (unfinished)"], "moved_with_spin": false, "rise_in_the_cell's_pressure_from_start_to_top_GPa": 0.68}, "notes_on_the_results": {"doubts": ["The host settled by 0.8 eV around this guest, so its cell is no longer quite the one that other guests met."]}}], "run_times": ["a search for paths on the learned potential PET-MAD-S 1.6 (113 atoms): 3,906 s on 16 vCPUs (Intel Xeon).", "r²SCAN relaxations and elastic bands in our DFT code, for a guest in a void, 17 runs (113 atoms): 34 to 126 s each on one H100.", "searches for saddles and their ends with a learned potential, and not DFT, 8 runs (113 atoms): 78 to 134 s each on one shared H100.", "searches for lower electronic states, and single points in r²SCAN, PBEsol and RPBE, in our DFT code, 8 runs (112 to 113 atoms): 40 to 149 s each on one H100.", "a search for paths on the learned potential PET-MAD-S 1.6, 3 runs (113 atoms): 1,755 to 2,412 s each on 4 vCPUs (AMD EPYC).", "r²SCAN relaxation of an element's crystal in our DFT code (1 atoms): 10 s on 8 vCPUs (AMD EPYC).", "PBEsol relaxation of an element's crystal in our DFT code (1 atoms): 7 s on 8 vCPUs (AMD EPYC).", "RPBE relaxation of an element's crystal in our DFT code (1 atoms): 7 s on 8 vCPUs (AMD EPYC).", "searches for lower electronic states, and single points in r²SCAN, PBEsol and RPBE, in our DFT code, 3 runs (112 atoms): 1,022 to 1,325 s each on 16 vCPUs (AMD EPYC, Intel Xeon)."]}